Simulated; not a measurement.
{"formula": "Cu2CdSnSe2S2", "space_group": "C2", "property": "electric field gradients and quadrupole couplings", "method": {"name": "r²SCAN", "program": "dft", "known_error": "In our tests on 74 crystals, 83 quadrupole couplings of various elements lay typically 10% from the measured ones, and within 25% four times in five, though small ones can be far off."}, "notes": ["The gradients are for atoms at rest. Vzz is the tensor's principal value of largest size. A coupling is the size of eQVzz/h, for the isotope's tabulated quadrupole moment Q (Stone, IAEA, INDC(NDS)-0833, 2021).", "Spin–orbit coupling is left out, which can move the gradients at and beside Sn. In our tests it moved some heavy elements' by next to nothing, and Bi's in Bi₂Se₃ by over half.", "The remaining notes are on the crystal's structure and ground state.", "r²SCAN puts Cu's and Ag's filled d levels too high, so such a compound's gap is typically 0.6 to 1.1 eV too narrow, and can close."], "structure": {"cell": {"a": 12.514, "b": 5.706, "c": 5.722, "beta": 116.73}, "sites": [["Cu", "4c", 0.2497, 0, 0.7203], ["Cd", "2a", 0, 0.992, 0], ["Sn", "2b", 0, 0.5105, 0.5], ["Se", "4c", 0.143, 0.2598, 0.8858], ["S", "4c", 0.1374, 0.7453, 0.3945]], "relaxed_in": "r²SCAN", "starting_structure": "a calculated one from the Open Quantum Materials Database"}, "values": {"sites": {"Cu": {"Vzz_1e21_V_per_m2": -1.76, "asymmetry": 0.67, "Vzz_axis": "at 35° to its shortest bond (to S)", "isotope": "63Cu", "quadrupole_coupling_size_MHz": 9.39, "highest_NQR_line_MHz": 5.03}, "Cd": {"Vzz_1e21_V_per_m2": 1.1, "asymmetry": 0.29}, "Sn": {"Vzz_1e21_V_per_m2": -1.96, "asymmetry": 0.13}, "Se": {"Vzz_1e21_V_per_m2": 24.8, "asymmetry": 0.26}, "S": {"Vzz_1e21_V_per_m2": 9.91, "asymmetry": 0.3, "isotope": "33S", "quadrupole_coupling_size_MHz": 16.6, "highest_NQR_line_MHz": 8.44}}}, "ground_state": {"method": "r²SCAN", "program": "dft", "energy_above_hull_meV_per_atom": 16, "magnetic_order": "none"}, "notes_on_the_results": {"notes": ["By Löwdin's projections, Cu's d orbitals hold 9.81 electrons, and dxy + dx²−y² − (dxz + dyz)/2 − dz² is +0.01, with z along the axis of Vzz. These counts move charge from anions to cations, so they compare only between sites with like neighbours, and to about 0.03 electron. A positive imbalance makes Vzz more positive, but uneven p orbitals, which aren't counted, often outweigh it."]}, "run_times": {"this_property": ["r²SCAN single point with electric field gradients (8 atoms, 200 k-points): 24 s on 4 vCPUs (AMD EPYC).", "r²SCAN single point (8 atoms, 200 k-points): 32 s on 4 vCPUs (AMD EPYC).", "Together these used 3.7 vCPU-minutes."]}}